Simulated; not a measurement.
{"property": "adsorption energy", "adsorbate": "H2S", "adsorbate_name": "hydrogen sulfide", "adsorbate_formula": "H2S", "surface": "bare amorphous HfO₂", "series": ["Adsorption of the hydrides of Si, P, S and Cl on bare amorphous HfO₂, changing the element", "Adsorption of H2S on bare HfO₂, changing its form and face", "Adsorption of H2S on amorphous HfO₂, changing how the surface is ended"], "definition": "The energy of the slab with one adsorbate, less those of the relaxed clean slab and the free adsorbate, so that a negative one means binding. It has no zero-point, thermal or spin–orbit term.", "method": "Plane-wave PAW DFT, with a dipole correction and Gaussian smearing of 0.01 eV, extrapolated to none. r²SCAN+rVV10 relaxed the slabs at a cutoff of 570 eV with the Γ point. rev-vdW-DF2, RPBE-D3, HSE06-D3 and ωB97M-V are self-consistent single points on those structures, at 510 eV (570 for ωB97M-V). D3 is the dftd3 library's, with zero damping for RPBE and Becke–Johnson damping for HSE06. The free adsorbate is in a box, at Γ. The DFT code's cutoffs are the middle of a smooth edge, and its single points have its search for lower electronic states. The slab's runs have no spin, and that with the adsorbate was tested for a magnetic state.", "slab": "The slab was cut from a glass that the learned potential PET-MAD-S 1.6 quenched from the melt, and that r²SCAN+rVV10 relaxed to zero stress. Its lower part is held, and carries three split water molecules. That potential placed the water, and annealed the slab, and r²SCAN+rVV10 then chose among several forms. Its cell has 59 O, 28 Hf and 6 H, and one adsorbate on one side, which is 0.84 per nm².", "search": "The learned potential PET-MAD with D3 proposed poses from 80 starts and 24 further moves, and a second search proposed other sites for a product. DFT took a few steps in 14 trials, and went on to relax 3. The search was for the whole molecule, and didn't look for its reactions, whose products may lie much lower. Starts were put in contact, so a barrier may lie between the gas and a structure here.", "known_errors": "Against 25 measured energies of small molecules on bare MgO, TiO₂ and ZnO, r²SCAN+rVV10 passed our check. It missed them by 0.12 eV on average (20% of their mean), always binding too strongly, and changes between like cases by 0.08 eV (23%). The other methods' errors in the energies were 9% in rev-vdW-DF2, 17% in RPBE-D3, 24% in HSE06-D3 and 19% in ωB97M-V. None of those adsorbates had S, so this case counts as unchecked. In 76 adsorptions of molecules on silicon and, less often, its oxide and nitride, mostly weak ones, the mean differences from our values corrected to CCSD(T) were 8% (0.05 eV) for r²SCAN+rVV10, 10% for rev-vdW-DF2, 12% for ωB97M-V, 15% for RPBE-D3 and 17% for HSE06-D3. In 70 random cases, two searches that were at least as thorough as this one differed by over 0.05 eV in five (by up to 1.2 eV, or about 50%), and in a sixth only one of them found a minimum with the molecule whole. So a lower structure is missed in a few per cent or more. In 25 cases, 1.3 to 2 times the area moved the energy by 0.02 eV on average (1%), and 0.19 at most. In 27 cases on nine crystalline faces, a slab half as thick again moved it by 0.01 eV on average (1%) and 0.08 at most, but on rutile TiO₂(110) the thickness moved it by up to 0.3 eV (12%). ", "notes": ["This is one patch of 1.2 nm² of one glass, whose sites differ from each other and from other patches'."], "adsorption_energy_eV": {"r²SCAN+rVV10": -1.12, "rev-vdW-DF2": -0.99, "RPBE-D3": -0.88, "HSE06-D3": -1.15, "ωB97M-V": -1.03}, "agreement": "The 5 functionals agree on the sign. They span 0.27 eV, or 24% of r²SCAN+rVV10's value.", "lower_product_from_another_start": {"about": "So in r²SCAN+rVV10 the whole adsorbate is at best metastable. The barrier to this wasn't calculated and may be high, and other products may lie lower.", "binding": "It is split into SH (bonded to the surface's Hf) and H (bonded to the surface's O). Within the adsorbate 1 S–H bond opened.", "energy_from_the_same_zero_eV": {"r²SCAN+rVV10": -2.12, "rev-vdW-DF2": -1.84, "RPBE-D3": -1.7, "HSE06-D3": -2.24, "ωB97M-V": -2.16}}, "log10_of_the_desorption_rate_per_s": {"about": "Only an estimate, which takes the binding energy for the barrier. Its prefactor of 1e15 per second is assumed, and could be off by two or three powers of ten. Each 0.1 eV of error in the energy is about another, and r²SCAN+rVV10 mostly binds too strongly, so the true rate is probably higher, and may lie outside the range. A reaction may come first.", "150 °C": {"r²SCAN+rVV10": 2, "range_over_the_functionals": [1, 5]}, "300 °C": {"r²SCAN+rVV10": 5, "range_over_the_functionals": [5, 7]}}, "in_r²SCAN+rVV10": {"geometry": {"about": "A bond here is a distance within 0.4 Å of the sum of two covalent radii, or 0.3 Å with H.", "binding": "Its S is bonded to 1 Hf of the surface. It donates 1 hydrogen bond.", "bonds_to_the_surface": {"adsorbate S (which had bonds to 2 H) to surface Hf (which had bonds to 6 O)": {"ang": [2.75], "bond_index_ICOBI": [0.44]}}, "hydrogen_bonds_ang": [{"adsorbate S–H···O": 1.72}], "height_of_its_lowest_S_over_the_outermost_O_ang": 0.59, "its_most_changed_bonds_free_and_adsorbed_ang": {"S–H": [[1.341, 1.411], [1.341, 1.349]]}, "angles_free_and_adsorbed_deg": {"at its bonded S": [[91.9], [92.5]]}, "largest_move_in_the_slab_but_for_H_ang": {"O": 0.26}, "shortest_distance_to_its_periodic_images_ang": 9.26}, "parts_of_the_energy_eV": {"straining_the_slab": 0.29, "straining_the_adsorbate": 0.06, "joining_the_two_in_those_shapes": -1.47}, "rVV10's_term_within_the_whole_eV": -0.2, "bader_charges_e": {"net_on_the_adsorbate's_atoms": 0.03, "at_its_closest_bonds_before_and_after": {"adsorbate S (which had bonds to 2 H)": [0.06, -0.18], "surface Hf (which had bonds to 6 O)": [2.65, 2.64]}}, "dipole_of_the_free_adsorbate_debye": 1.01, "shift_of_the_vacuum_level_on_adsorption_eV": -0.13, "vibrations": {"about": "Harmonic and unscaled. The slab is fixed but for atoms bonded to the adsorbate (unless 6.5 or more times as heavy as their partner), so some modes are partly the slab's. The zero-point change is with all of it fixed. The adsorbed list has only modes with over 12% of their kinetic energy on the adsorbate. Modes against the surface are rough, and those under 100 cm⁻¹ aren't listed.", "free_per_cm": [2717, 2702, 1202], "adsorbed_per_cm": [2639, 1869, 1215, 780, 545, 457, 207, 154, 118], "change_of_zero_point_energy_on_adsorption_eV": 0.08}, "other_relaxed_structures": [{"binding": "Its S is bonded to 1 Hf of the surface. It donates 1 hydrogen bond.", "closest_bonds": ["adsorbate S (which had bonds to 2 H) to surface Hf (which had bonds to 5 O), 2.80 Å"], "energy_from_the_same_zero_eV": -1.01}], "structure": {"about": "In Å, from the slab's nearest atom, with z along the outward normal.", "cell_ang": [[11.045, 0.0, 0.0], [-0.301, 10.819, 0.0], [0.0, 0.0, 28.0]], "adsorbate": ["S -1.48 2.50 1.11", "H -2.73 2.02 1.04", "H -0.91 1.26 0.75"], "nearest_atoms_of_the_slab": ["O 0.00 0.00 0.00", "O -1.79 1.18 -1.67", "Hf -1.46 3.21 -1.55", "O 1.36 2.87 0.52", "Hf 1.67 1.11 -0.39", "Hf -0.69 -0.66 -1.79", "O -2.43 4.96 -0.89", "O 0.44 2.94 -2.04", "O -4.37 -0.41 -1.23", "O 1.16 0.21 -2.16", "O -3.40 3.07 -2.47"]}}, "orbital_levels_from_the_vacuum_eV": {"about": "A thin slab's edges differ from a thick crystal's, and may be those of either face. An empty level within 1.2 eV of the vacuum is left out.", "r²SCAN+rVV10": {"clean_slab_over_the_whole_zone": {"highest_filled": -7.07, "lowest_empty": -2.8}, "free_adsorbate": {"highest_filled": -6.54}, "with_the_adsorbate_on_the_mesh": {"highest_filled": -6.99, "lowest_empty": -2.7, "shares_of_those_on_the_adsorbate": [0.01, 0.01]}}, "HSE06": {"clean_slab_over_the_whole_zone": {"highest_filled": -7.76, "lowest_empty": -2.43}, "free_adsorbate": {"highest_filled": -7.17}, "with_the_adsorbate_on_the_mesh": {"highest_filled": -7.69, "lowest_empty": -2.33, "shares_of_those_on_the_adsorbate": [0.01, 0.01]}}}, "runs_below": "They are those on the slab with its adsorbate, and any that ran out of memory. The references' had like inputs, and are left out with their warnings. The first steps were stopped after six on purpose, which the DFT code can call a failure.", "run_times": ["search for poses with the learned potential PET-MAD-S 1.6.0 and D3 (96 atoms): 900 s on 16 vCPUs (AMD EPYC).", "r²SCAN+rVV10 first steps from several poses in the DFT code, 4 runs (96 atoms): 213 to 576 s each on 8 vCPUs (AMD EPYC).", "r²SCAN+rVV10 relaxation, 2 runs (96 atoms): 68 to 199 s each on 8 vCPUs (AMD EPYC).", "relaxations with a learned potential, and not DFT (96 atoms): 23 s on one shared H100.", "r²SCAN+rVV10 forces at displaced structures, for vibrations, in the DFT code (96 atoms): 957 s on 8 vCPUs (AMD EPYC).", "r²SCAN+rVV10 single point, 3 runs (96 atoms): 187 to 333 s each on 8 vCPUs (AMD EPYC).", "rev-vdW-DF2 and RPBE single points, 2 runs (96 atoms): 48 to 56 s each on 8 vCPUs (AMD EPYC).", "HSE06 single point, 2 runs (96 atoms): 14 to 15 s each on one H200.", "ωB97M-V single point, 2 runs (96 atoms): 28 to 31 s each on one H200."]}